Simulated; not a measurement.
{"formula": "Ir2Sn3", "space_group": "C2/c", "property": "relaxed structure and formation energy", "method": {"name": "r²SCAN", "program": "our DFT code", "known_error": "On alloys and other crystals with few anions or none in our tests, it missed measured formation enthalpies by 0.05 eV per atom and volumes by 1.5% on average. Its competing phases and elements may have used any of our builds. Put on one zero, their energies agreed within 0.13 meV per atom in nine of ten, but about one magnetic run in fifty ended in another state."}, "notes": ["A learned potential took the relaxation's first steps, and DFT finished it. No distortion of lower symmetry was looked for, except any that an order of spins or orbitals brings, so the crystal may be unstable against one.", "The values with spin–orbit coupling rest on a further run, with no atom moved. All the others leave it out. In our tests on six compounds, our DFT code and VASP differed by 0.01 eV per atom on average in the coupling's effect on the formation energy.", "The hull is built from a list of measured and predicted phases of these elements, in the same method. Most of those were relaxed by a learned potential and then loosely by DFT, which in a few left the potential's cell as it was.", "In our tests the cohesive energies of 22 transition metals missed by 0.4 eV per atom on average, and a compound carries its elements' errors in proportion.", "The states at the Fermi level are averaged over about 0.1 eV.", "A label such as Sn1 counts that element's sites, in the structure's order.", "The formation energy is relative to fcc Ir and grey Sn.", "r²SCAN puts grey tin, the reference for Sn, about 0.1 eV per atom too far below white tin, the metal (against the real difference in Mehl et al., arXiv:2010.07168). So a metal's formation energy can be about 0.1 eV too high for each Sn atom, as our fit to measured intermetallics also finds, with a wide scatter. That changes its energy above the hull only where elemental Sn is a competing phase."], "structure": {"cell": {"a": 11.915, "b": 6.108, "c": 7.192, "beta": 123.71}, "sites": [["Ir", "8f", 0.0723, 0.234, 0.4964], ["Sn", "4e", 0, 0.6019, 0.25], ["Sn", "8f", 0.1849, 0.0933, 0.2755]], "relaxed_in": "r²SCAN", "before_relaxation": {"source": "a calculated one from the Alexandria database", "space_group": "C2/c", "cell": {"a": 11.988, "b": 6.132, "c": 7.251, "beta": 123.5}, "sites": [["Ir", "8f", 0.0712, 0.2322, 0.4941], ["Sn", "4e", 0, 0.6038, 0.25], ["Sn", "8f", 0.1864, 0.0936, 0.2759]]}}, "values": {"formation_energy_eV_per_atom": -0.238, "energy_above_hull_meV_per_atom": 42, "cohesive_energy_eV_per_atom": 5.04, "band_gap_eV": 0.0, "states_at_fermi_level_per_eV_per_atom": 0.34, "unenhanced_sommerfeld_coefficient_mJ_per_K2_per_mol_of_atoms": 0.81, "density_g_per_cm3": 11.3, "volume_Å3_per_atom": 21.77, "magnetic_order": "none", "formation_energy_with_spin_orbit_eV_per_atom": -0.223, "band_gap_with_spin_orbit_eV": 0.0, "states_at_fermi_level_with_spin_orbit_per_eV_per_atom": 0.34, "dimensions_of_bonding": 3, "is_polar": false, "nearest_neighbours_Å": {"Ir–Sn": 2.61}, "neighbours": {"Ir": "6 Sn at 2.61 to 2.73 Å and 1 Ir at 2.96 Å", "Sn1": "4 Ir (2 at 2.61 and 2 at 2.69 Å)", "Sn2": "4 Ir at 2.61 to 2.73 Å and 1 Sn at 3.31 Å"}, "lowest_mixture_of_other_formulas": [{"formula": "IrSn2", "space_group": "Fm-3m", "share_of_atoms": 0.6, "formation_energy_eV_per_atom": -0.298, "structure_is_from": "the Materials Project"}, {"formula": "IrSn", "space_group": "P6_3/mmc", "share_of_atoms": 0.4, "formation_energy_eV_per_atom": -0.253, "structure_is_from": "the Materials Project"}], "energy_above_that_mixture_meV_per_atom": 42}, "notes_on_the_results": {"notes": ["Another structure of this formula, one from Alexandria in space group P6_3/mmc, lies 21 meV per atom below the crystal. That structure has a formation energy of −0.259 eV per atom and 20.6 Å³ per atom, and is listed with 10 atoms in its primitive cell. On its own mesh of k-points, that structure's gap is zero in r²SCAN.", "No lower state came from starting with parallel spins."]}, "run_times": {"relaxation_and_ground_state": ["The learned potential PET-MAD, first guess at the structure, which DFT may not use (10 atoms): 12 s on 4 vCPUs (Intel Xeon).", "Our DFT code, r²SCAN single point, 2 runs (10 atoms): 26 s (45 k-points, spin-polarised) and 29 s (144 k-points, light settings) on 4 vCPUs (Intel Xeon).", "Our DFT code, r²SCAN single point, 3 runs (10 atoms): from 4 s (144 k-points, spin-polarised, light settings) to 6 s (384 k-points) on 16 vCPUs (AMD EPYC), summing to 15 s.", "Our DFT code, r²SCAN relaxation (10 atoms, 192 k-points, 7 steps): 18 s on 16 vCPUs (Intel Xeon).", "Our DFT code, r²SCAN single point with band energies (10 atoms, 240 k-points, bands at 283 k-points): 18 s on 16 vCPUs (AMD EPYC).", "Our DFT code, r²SCAN single point with density of states (10 atoms, 100 k-points, 800-point k-mesh for the density of states): 7 s on 16 vCPUs (AMD EPYC).", "Our DFT code, r²SCAN+SOC single point with density of states (10 atoms, 100 k-points, 800-point k-mesh for the density of states): 53 s on 16 vCPUs (Intel Xeon).", "Together these used 34 vCPU-minutes."]}}